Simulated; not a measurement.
{"formula": "Au6Ga2Ge", "space_group": "C2/m", "property": "orbital make-up of the electronic states", "method": {"name": "r²SCAN, with Löwdin's projections of the states", "program": "our DFT code", "known_error": "In our tests on 61 crystals, our DFT code and VASP agreed within 0.05 eV on a centre and 1 point on a share nine times in ten, but another choice of orbitals often changes a share by 10 to 60% of itself, and typically moves a centre by 0.1 eV, or by 0.3 for an early metal's d and 0.7 for a metal's p."}, "notes": ["Our DFT code projects the states on free atoms' orbitals, made orthogonal by Löwdin's method, and our own script averages over energy, so counts and shares are approximate.", "A shell's centre is the mean energy of the middle 80% of its filled states, over all its element's atoms, and its marks are the means around their 10% and 90% points. Its count includes its share of the bonds, so a formally empty shell has one too.", "Energies are from the Fermi level, and states are counted down to −12 eV, or −17 for Ga 4s, Ga 4p, Ge 4s and Ge 4p. A shell may have gaps between its marks, so its centre is a mean and needn't be a level. Weight in a distant band can pull a mark far out, and the centre too.", "Densities of states are of both spins, and are converged to about 5%, except beside narrow peaks and in dips. Those at the Fermi level are averaged over about 0.1 eV, so beside a steep edge they take in its tail.", "The rest of the states lies in shells that aren't named, such as most elements' outer s, or in no orbital, as between the atoms. Most metals' empty p shells aren't projected on, so their neighbours' counts and shares take in part of that weight.", "These states are calculated without spin–orbit coupling, which would split Au 5d."], "caution": "The crystal's structure or ground state is in some doubt; see the notes after the results.", "structure": {"cell": {"a": 12.096, "b": 4.56, "c": 7.621, "beta": 128.59}, "sites": [["Au", "4i", 0.1704, 0, 0.8471], ["Au", "4i", 0.2942, 0, 0.3376], ["Au", "4i", 0.4843, 0, 0.1772], ["Ga", "4i", 0.1258, 0, 0.4566], ["Ge", "2a", 0, 0, 0]], "relaxed_in": "r²SCAN", "starting_structure": "a calculated one from the Alexandria database"}, "values": {"filled_shells": {"Au 5d": {"electrons_per_atom": 9.7, "centre_eV": -4.67, "lower_mark_eV": -6.4, "upper_mark_eV": -2.9}, "Ga 4s": {"electrons_per_atom": 1.4, "centre_eV": -6.47, "lower_mark_eV": -9.8, "upper_mark_eV": -1.0}, "Ga 4p": {"electrons_per_atom": 2.2, "centre_eV": -4.35, "lower_mark_eV": -8.4, "upper_mark_eV": -0.7}, "Ge 4s": {"electrons_per_atom": 1.6, "centre_eV": -8.39, "lower_mark_eV": -11.1, "upper_mark_eV": -1.6}, "Ge 4p": {"electrons_per_atom": 2.8, "centre_eV": -4.24, "lower_mark_eV": -7.9, "upper_mark_eV": -0.6}}, "states_at_the_fermi_level_per_eV_per_atom": 0.3, "mean_states_per_eV_per_atom_in_ranges_from_the_fermi_level": {"−1.5 to 0 eV": 0.33, "−0.3 to 0 eV": 0.3, "0 to 0.3 eV": 0.31, "0 to 1.5 eV": 0.31}, "shares_at_the_fermi_level_percent": {"Ga 4p": 22, "Au 5d": 20, "Ge 4p": 15, "Ga 4s": 9, "Ge 4s": 3, "the rest": 30}, "states_at_the_fermi_level_per_eV_per_atom_of_its_element": {"Au 5d": 0.093, "Ga 4s": 0.13, "Ga 4p": 0.3, "Ge 4s": 0.089, "Ge 4p": 0.42}}, "ground_state": {"method": "r²SCAN", "program": "our DFT code", "energy_above_hull_meV_per_atom": 90, "magnetic_order": "none"}, "notes_on_the_results": {"notes": ["Within 1.5 eV of the Fermi level the density of states, per eV and atom and averaged over about 0.1 eV, is highest (0.37) at the lower end of that range. Within 1.5 eV of the Fermi level it is lowest (0.29) at +0.70 eV.", "The remaining notes are on the crystal's structure and ground state.", "Started from a learned potential's guess instead, DFT relaxes the crystal into another form, with space group C2/m and 18.10 Å³ per atom, which is 14 meV per atom lower, and which the energy above the hull doesn't count."]}, "run_times": {"this_property": ["Our DFT code, r²SCAN single point with density of states (9 atoms, 9×9×9 k-mesh, 17×17×17 k-mesh for the density of states): 73 s on 16 vCPUs (AMD EPYC)."]}}